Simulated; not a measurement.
{"formula": "AgSbO3", "space_group": "C2/m", "property": "elastic stiffness", "method": {"name": "r²SCAN, from the stresses under strains of about 1% with the atoms relaxed, at 0 K", "program": "dft", "known_error": "In our tests of r²SCAN on semiconductors and insulators without moments, the bulk modulus was typically 6% from the measured one (167 crystals), and the shear modulus 4%, mostly too high (57)."}, "notes": ["The constants are the independent ones, in Voigt's notation, with x along a and y in the plane of a and b.", "The first three moduli are a polycrystal's, as Hill's means of Reuss's and Voigt's bounds, and they give the sound speeds and the Debye temperature. The hydrostatic bulk modulus is a single crystal's, in the limit of zero pressure. The minimum conductivity is Cahill's estimate of what vibrations alone would carry in the same solid fully disordered, at high temperature, and isn't the crystal's.", "An elastically stable crystal can still have unstable vibrations.", "The values leave out spin–orbit coupling.", "The remaining notes are on the crystal's structure and ground state.", "r²SCAN puts Cu's and Ag's filled d levels too high, so such a compound's gap is typically 0.8 to 1.5 eV too narrow, and can close."], "caution": "Some of these results are doubtful; see the notes after them.", "structure": {"cell": {"a": 5.392, "b": 9.199, "c": 6.249, "beta": 114.16}, "sites": [["Ag", "4i", 0.2124, 0, 0.4089], ["Sb", "4g", 0, 0.3303, 0], ["O", "4i", 0.2931, 0, 0.8045], ["O", "8j", 0.2157, 0.3104, 0.8068]], "relaxed_in": "r²SCAN", "starting_structure": "a calculated one from the Open Quantum Materials Database"}, "values": {"bulk_modulus_GPa": 99.4, "shear_modulus_GPa": 24.3, "young_modulus_GPa": 67.3, "poisson_ratio": 0.39, "elastically_stable": true, "elastic_constants_GPa": {"C11": 229, "C12": 104, "C13": 50.9, "C22": 197, "C23": 62.9, "C33": 122, "C44": 4.5, "C55": 15.0, "C66": 46.0, "C15": 4.3, "C25": -8.0, "C35": -15.2, "C46": -1.4}, "density_g_per_cm3": 6.52, "hydrostatic_bulk_modulus_GPa": 89.3, "bulk_modulus_bounds_GPa": [89.3, 109], "shear_modulus_bounds_GPa": [13.4, 35.1], "universal_anisotropy_index": 8.3, "bulk_over_shear_modulus": 4.09, "young_moduli_along_x_y_z_GPa": [162, 134, 87.5], "linear_compressibilities_along_x_y_z_per_TPa": [1.55, 2.22, 7.43], "longitudinal_sound_speed_km_per_s": 4.5, "transverse_sound_speed_km_per_s": 1.93, "mean_sound_speed_km_per_s": 2.18, "debye_temperature_K": 268, "minimum_lattice_thermal_conductivity_W_per_m_K": 0.79}, "ground_state": {"method": "r²SCAN", "program": "dft", "energy_above_hull_meV_per_atom": 10, "magnetic_order": "none"}, "notes_on_the_results": {"notes": ["The crystal is so anisotropic that its polycrystal's shear modulus, and what follows from that, is only a rough guide.", "The remaining notes are on the crystal's structure and ground state.", "The crystal lies 10 meV per atom above another structure of this formula, a measured one (COD 4336321) in space group Fd-3m."]}, "run_times": {"this_property": ["r²SCAN relaxation in a fixed cell for the elastic constants, 9 runs (10 atoms, 448 k-points): from 9 s (1 step) to 37 s (5 steps) on 16 vCPUs (AMD EPYC), summing to 3.5 min.", "r²SCAN single point for the elastic constants (10 atoms, 448 k-points): 9 s on 16 vCPUs (AMD EPYC).", "Together these used 59 vCPU-minutes."]}}